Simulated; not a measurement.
{"formula": "CdSb6S8I4", "space_group": "P-1", "property": "Bader charges", "method": {"name": "r²SCAN+rVV10, with Bader's analysis of the density", "program": "our DFT code", "known_error": "In our tests on over 100 crystals, our DFT code's and VASP's mean charges of an element differed by 0.01 e in the median, and by about 0.3 e at most, in perchlorates, where our DFT code's match a calculation with all the electrons."}, "notes": ["A Bader charge is not an oxidation state: in a salt it's usually smaller, and in an alloy it also counts how the atoms share the space.", "Our own script averages the atoms' charges, and gives any maximum of the density on a bond between two like atoms of a non-metal or metalloid to those atoms.", "The values leave out spin–orbit coupling.", "The remaining notes are on the crystal's structure and ground state.", "The gap in r²SCAN+rVV10 is typically 20 to 30% too narrow, by our tests.", "With spin–orbit coupling a gap in r²SCAN+rVV10 is usually too narrow, so it needn't be nearer the real one than the gap without."], "values": {"mean_charges_e": {"Cd": 1.02, "Sb": 1.22, "S": -0.83, "I": -0.43}, "mean_basin_volumes_Å3": {"Cd": 17.2, "Sb": 22.6, "S": 27.5, "I": 43.4}}, "structure": {"cell": {"a": 7.324, "b": 8.867, "c": 8.924, "alpha": 90.83, "beta": 71.47, "gamma": 84.34}, "sites": [["Cd", "1a", 0, 0, 0], ["Sb", "2i", 0.2197, 0.706, 0.2151], ["Sb", "2i", 0.2411, 0.0689, 0.5627], ["Sb", "2i", 0.248, 0.3572, 0.8528], ["S", "2i", 0.0844, 0.689, 0.9815], ["S", "2i", 0.0881, 0.9895, 0.2763], ["S", "2i", 0.0963, 0.3565, 0.6106], ["S", "2i", 0.341, 0.072, 0.8112], ["I", "2i", 0.348, 0.7148, 0.541], ["I", "2i", 0.349, 0.3343, 0.1557]], "relaxed_in": "r²SCAN+rVV10", "starting_structure": "a measured one from the Crystallography Open Database"}, "ground_state": {"method": "r²SCAN+rVV10", "program": "our DFT code", "energy_above_hull_meV_per_atom": 0, "magnetic_order": "none"}, "run_times": {"this_property": ["Our DFT code, r²SCAN+rVV10 single point with Bader charges (19 atoms, 72 k-points): 34 s on 16 vCPUs (AMD EPYC)."]}}